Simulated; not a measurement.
{"formula": "Ta2O5", "space_group": "C2/c", "property": "point defect", "of": {"defect": "interstitial As"}, "method": {"name": "HSE06 supercell at one k-point, with the atoms relaxed from where r²SCAN left them after a search in PBEsol, and corrected for its size, with r²SCAN's changes of energy in a larger supercell of 168 atoms", "program": "VASP 6.6.1, with our DFT code for the band gap and the permittivities, and pydefect 0.10.1 for the correction", "known_error": "This sort of defect wasn't checked systematically, but donors' levels deeper than 0.1 eV were 0.3 eV from measured ones on average, and anion vacancies' 0.5 eV; those tests had no larger supercell and no relaxation in the hybrid. This method failed a later check on impurities of many sorts, though it would have passed without the cases in Ge. It missed 11 of 52 measured levels, and we allowed at most a fifth. With each missed one put at a band edge, it was off by 17% of the gap on average, and a guess of mid-gap by 24%. That leaves out 54 more, which it hadn't settled or hadn't been run for. Of the 33 in hosts other than Ge it missed 2, and was off by 9%, against that guess's 24%."}, "notes": ["Charges from +5 to −3 were calculated, in a supercell of 70 atoms whose images lie 9.7 Å apart. There, at one mean-value k-point, away from Γ, VASP relaxed 66 defect structures with PBEsol, and then, with r²SCAN, the best at each charge that the defect held. A relaxation stops, often at its first step in the second functional, once it is predicted to gain under 4 meV more in the first or 8 meV in the second, and that gain is counted. One that runs out of steps may have up to 50 meV left. The size correction (after Kumagai and Oba) uses a static permittivity of 20 to 47 by axis.", "Each charge's spin was chosen at a k-point that splits degenerate levels, and in PBEsol unless another came close there, so a higher one may be the true one. Only its likeliest places were calculated, so a lower one may have been missed. Only the nearest neighbours are listed, so longer bonds may be left out.", "In such a compound of Ta, HSE06's gap may be too wide as well as too narrow, and the levels' depths err with it.", "The remaining notes are on the crystal's structure and ground state.", "In a wide-gap oxide of Ti, V, Nb, Ta, Mo or W, the gap in r²SCAN is typically 0 to 15% below the measured edge of absorption, by our tests."], "caution": "Some of these results are doubtful; see the notes after them.", "values": {"host_band_gap_eV": 4.7, "stable_charges": [5, 3, -1], "further_charges_may_be_stable": true, "transition_levels": [{"charges": "+5/+3", "above_valence_band_eV": 2.72, "below_conduction_band_eV": 1.98}, {"charges": "+3/-1", "above_valence_band_eV": 3.67, "below_conduction_band_eV": 1.03}]}, "structure": {"cell": {"a": 12.82, "b": 4.867, "c": 5.534, "beta": 103.83}, "sites": [["Ta", "8f", 0.1403, 0.2463, 0.2653], ["O", "4e", 0, 0.1032, 0.25], ["O", "8f", 0.1103, 0.4452, 0.975], ["O", "8f", 0.2049, 0.0707, 0.6276]], "relaxed_in": "r²SCAN", "starting_structure": "a calculated one from the Open Quantum Materials Database"}, "ground_state": {"method": "r²SCAN", "program": "our DFT code", "energy_above_hull_meV_per_atom": 0, "magnetic_order": "none"}, "notes_on_the_results": {"notes": ["VASP then relaxed the perfect cell and nine of the defect's structures in HSE06, on the same lattice. The perfect cell's atoms moved by up to 0.04 Å, which gained 0.08 eV, and the defect's structures were given the same moves beforehand. The valence-band top is the perfect cell's highest level, moved by r²SCAN's step from its k-point to the true top. The gap of 4.70 eV is HSE06's by our DFT code on r²SCAN's structure, plus the 0.01 eV by which relaxing widened it at the cell's k-point. These values leave out spin–orbit coupling, which narrows the ground state's gap by 0.04 eV.", "A carrier is widely spread in the hybrid. In so small a cell its exchange with itself and the size correction then make its level too deep, so that isn't settled.", "A charge of −2 isn't counted, since its last carriers are probably the band's own, which only so small a cell holds near the defect.", "With r²SCAN, VASP also relaxed the states that are stable or nearly so in a larger supercell, of 168 atoms whose images lie 12.8 Å apart, and corrected them likewise. That changed their energies by +0.37 eV at +5, +0.20 eV at +4, +0.05 eV at +3, −0.04 eV at +2, −0.05 eV at +1, −0.05 eV at 0, −0.04 eV at −1 and −0.05 eV at −2. HSE06 wasn't run in that cell, and its energies at those charges are given the same changes. A still larger cell might move a level by up to as much again, either way.", "As the Fermi level rises through the gap, the defect's charge seems to go from +5 to +3, then −1, then −2. (+5/+3) lies 2.72 eV above the valence-band top and 1.98 eV below the conduction-band bottom. It takes more than one electron at once (negative U), and there the charge +4 lies 0.67 eV higher. (+3/−1) lies 3.67 eV above the valence-band top and 1.03 eV below the conduction-band bottom. It takes more than one electron at once (negative U), and there the charge +2 lies 0.43 eV higher, +1 lies 0.01 eV higher and 0 lies 0.17 eV higher. (−1/−2) isn't settled, and came out 4.65 eV above the valence-band top and 0.06 eV below the conduction-band bottom.", "Counting from the valence-band top, the study from r²SCAN's energies, in HSE06's gap of 4.69 eV on r²SCAN's structure, has (+5/+3) at 2.68 eV; (+3/−1) at 3.60 eV.", "At a charge of −2, with one unpaired electron and 55% of the atoms' spin on seven Ta, it has 2 O at 2.02 to 2.05 Å. At a charge of −1, it has 2 O at 2.01 to 2.05 Å. At a charge of +3, it has 5 O at 1.86 to 2.27 Å. At a charge of +5, it has 6 O at 1.79 to 1.92 Å.", "At a charge of +1 it can rearrange, but the best such structure that was found misses being stable by 0.01 eV where it comes nearest: it has 3 O at 1.95 to 2.32 Å.", "The defect's own relaxation in HSE06 gained 0.05 eV at +5, 0.04 eV at +4, 0.05 eV at +3, 0.04 eV at +2, 0.04 eV at +1, 0.03 eV at 0, 0.03 eV at −1, 0.03 eV at −2 and 0.02 eV at −3. At a charge of −2 a carrier has a wide orbital, which in so small a cell gains up to 0.16 eV too much by exchange with itself, so it may be bound that much less.", "The following capture's numbers are only for information, and aren't settled, since one of its two states isn't counted as stable. At a charge of −1 the defect can capture a hole from the valence-band top, which frees 3.50 eV. The atoms then move, by 2.0 amu^½ Å in mass-weighted distance, and give 0.80 eV to phonons, so the emission peaks at 2.70 eV. Of that relaxation, 0.32 eV is the correction for the cell's size, mostly for the ions' polarisation beyond it. The motion and its forces are only those within the cell. By the forces that set off that motion, the phonons' mean energy is 62 meV, and so the Huang–Rhys factor is 13. That makes the band 0.52 eV wide at half its height in the cold, and 0.57 eV at 300 K. The two states' parabolas cross 2.3 eV up, which is the classical barrier to capture without light. Any error in HSE06's gap passes into these energies. This capture is at the level (0/−1), 3.50 eV above the valence-band top and 1.20 eV below the conduction-band bottom. That isn't among the levels above, since the state at a charge of 0 misses being stable by 0.17 eV where it comes nearest. In that state, with one unpaired electron and 46% of the atoms' spin on one As, it has 2 O at 1.96 to 2.07 Å.", "That near the conduction-band bottom, and at so high a charge, (−1/−2) may not lie in the gap at all, given the error of the correction for the cell's size. At a charge of +5 the correction for the cell's size is 2.2 eV. It takes the charge as a point, and hasn't been tested here at so high a charge, so what rests on that state is less sure than usual.", "The functionals r²SCAN and HSE06 agree that this defect can turn positive (a donor level) or negative (an acceptor level), and that it is stable at a charge of +5, +3 and −1. A level counts here however deep it is, and needn't dope the crystal. Further charges may be stable in each. Of the levels that can be compared, (+5/+3) differs most: r²SCAN and HSE06 put it 57% and 58% of the way up their gaps, and differ by 1% of the gap. These results aren't independent: the hybrid starts from r²SCAN's structures and spins and tries no other charge, and r²SCAN takes HSE06's band edges. The defect wasn't calculated in DD-RSH-CAM.", "Across a series of dopants between the atoms in this crystal, r²SCAN, HSE06 and DD-RSH-CAM mostly agree on the trend of the levels that all three give as values. Among 7 dopants, 13 pairs of those levels have the same charges and lie at least 5% of the gap apart in some functional, and all three put 11 of these pairs in the same order. That leaves out any level that one of them doesn't settle, on which they may agree less. On whether a dopant can turn positive, negative, both or neither anywhere in the gap, they agree for 6 of the 6 whose stable charges all three give."]}, "run_times": {"this_property": ["Our DFT code, r²SCAN single point (14 atoms, 60 k-points): 4 s on 4 vCPUs (AMD EPYC).", "Our DFT code, HSE06 single point with band energies (14 atoms, 36 k-points, bands at 7 k-points): 61 s on 16 vCPUs (AMD EPYC).", "Our DFT code, r²SCAN single point with band energies (14 atoms, 120 k-points, bands at 4 k-points): 8 s on 4 vCPUs (AMD EPYC).", "Our DFT code, r²SCAN DFPT Γ-point phonons, permittivity and Born charges with their ground state (14 atoms, 60 k-points, further k-points of its own for the field's response): 23 s on 16 vCPUs (AMD EPYC).", "pydefect, finite-size charge corrections, 86 runs: 1 to 3 s each on 4 vCPUs, summing to 3.0 min.", "Its runs, timed or not, include those on the perfect crystal, and the semilocal search for the defect's structures."]}}